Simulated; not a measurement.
{"reaction": "PtMe2(cod) + HF → PtMeF(cod) + CH4", "what": "Exchange of Me in (1,5-cyclooctadiene)dimethylplatinum with HF, in the gas", "ligands": {"Me": "methyl", "cod": "1,5-cyclooctadiene"}, "about": "Each species is calculated as one uncharged molecule in vacuum, in its lowest form found, whatever its form in a real solid, liquid or vapour. Molecules are chosen to fill series, and some have never been made.", "series": ["Exchange of Me in PtMe2(cod) with a co-reactant, in the gas"], "method": {"program": "The DFT code, in Gaussian basis sets, with all electrons and scalar relativity (X2C).", "structures": "Shapes, conformers and spins were searched with the learned potential OrbMol-v2. The lowest few of each spin were then relaxed in PBE0-D3(BJ), which also gave the harmonic vibrations. That used x2c-TZVPPall on C and H, and the energies' basis on other atoms.", "energies": "Single points on those structures, each with a search for lower electronic states, in x2c-TZVPPall (quadruple zeta from K on) with added diffuse functions, and with no counterpoise correction. Open shells are unrestricted, and so is a singlet where that lowers it. Each species has the spin that is lowest in ωB97M-V, which is the main method. ωB97M(2) is a double hybrid. Its second-order term can fail badly for a partly filled d shell, above all in the first row.", "CCSD(T)": "On restricted Hartree–Fock orbitals, in x2c-TZVPPall, plus MP2's change on going to x2c-QZVPPall with added diffuse functions. Hf to Hg instead have cc-pwCVTZ-PP and cc-pwCVQZ-PP, with core potentials. The valence is correlated, with any shells just under it, and the rest is frozen. It isn't extrapolated to a complete basis.", "thermal_terms": "An ideal gas at 1 bar, of rigid rotors with PBE0-D3(BJ)'s unscaled harmonic vibrations. The entropy of modes under about 100 cm⁻¹ is damped by Grimme's formula. Only one conformer counts, so entropies and free energies of floppy molecules are rough. All the methods share these terms, and the spin–orbit shift.", "charges_and_bond_orders": "Intrinsic charges and spin populations come from the DFT code's own form of intrinsic atomic orbitals, and bond orders are Wiberg–Mayer indices in similar orbitals.", "spin_orbit_coupling": "Its shift is that of self-consistent two-component PBE0, in a triple-zeta basis with spin–orbit core potentials on heavy atoms. A light degenerate radical has its first-order lowering instead, and a free F, Cl or Br atom has its hydride's shift plus that lowering (an atom's from the DFT code's built-in PBE atom)."}, "check_against_measurements": "This reaction counts as unchecked, as the check had too few cases like it. On 30 measured exchange enthalpies (nearly all the mean, per ligand, of replacing all of a centre's halides, methyls or hydrides with HF or water), ωB97M-V is off by a mean of 5 kJ/mol (11%), and passes the marks that were set beforehand.", "check_of_the_search": "Of 139 random reactions that were searched again, with 2.5 times the effort and other random starts, 0 of 263 species and 2 of 32 saddles came out over 4 kJ/mol lower. The largest fall in a barrier was 41 kJ/mol (13%). The reaction enthalpies moved by a mean of 0.1 kJ/mol (0.04%). That leaves out 1 whose repeat hadn't ended.", "products_less_reactants": {"enthalpy_at_298_K_kJ_per_mol": {"ωB97M-V": -47.2, "PBE0-D3(BJ)": -44.2, "r²SCAN-D4": -61.4, "ωB97M(2)": -44.3, "CCSD(T)": -38.2}, "agreement": "The 5 values agree on its sign. They span 23 kJ/mol, or 49% of ωB97M-V's.", "its_parts_kJ_per_mol": {"ωB97M-V electronic energy": -50.1, "spin–orbit shift": 0.0, "PBE0-D3(BJ) zero-point energy": 4.1, "heating to 298 K": -1.2}, "PBE0-D3(BJ)_entropy_at_298_K_J_per_mol_K": 3, "ωB97M-V_Gibbs_energy_at_1_bar_kJ_per_mol": {"298 K": -48, "500 K": -48, "700 K": -47}, "D3(BJ)_dispersion's_part_of_PBE0's_value_kJ_per_mol": 7.5}, "barrier": {"path": "One step, in the reactant's spin, in which one molecule of the co-reactant binds to the centre, and passes a hydrogen to the leaving ligand's donor atom. No other mechanism was searched, and one may be faster. Any complex of the two reactants isn't calculated here. Where a Lewis acid meets a base such as NH3 or H2O, the barrier from their complex can be higher by 100 kJ/mol or more.", "search": "It's the lowest found in 24 tries with the learned potential OrbMol-v2, refined in PBE0-D3(BJ). It was followed downhill to both sides in PBE0-D3(BJ) too.", "check_against_measurements": "This kind of step is unchecked, as the check had no such case. A check on 9 measured activation energies (of β-hydride elimination from alkyls of B, Al and Ga, and of the decay of SiH4, Si2H6 and GeH4) missed its marks, as only 5 gave a saddle in PBE0. With ωB97M-V added for such saddles, 9 of the same cases give one, and ωB97M-V is off by a mean of 10 kJ/mol (6.3%), and most on Si2H6, whose saddle lies under its products. Its changes between like molecules are 83% off, and too few are clear for a verdict.", "from_the_separate_reactants_to_the_saddle_without_tunnelling": {"enthalpy_at_298_K_kJ_per_mol": {"ωB97M-V": 80.4, "PBE0-D3(BJ)": 76.1, "r²SCAN-D4": 61.7, "ωB97M(2)": 83.0, "CCSD(T)": 93.0}, "agreement": "The 5 values agree on its sign. They span 31 kJ/mol, or 39% of ωB97M-V's.", "its_parts_kJ_per_mol": {"ωB97M-V electronic energy": 87.7, "spin–orbit shift": -0.2, "PBE0-D3(BJ) zero-point energy": -2.1, "heating to 298 K": -4.9}, "PBE0-D3(BJ)_entropy_at_298_K_J_per_mol_K": -144, "ωB97M-V_Gibbs_energy_at_1_bar_kJ_per_mol": {"298 K": 123, "500 K": 153, "700 K": 183}, "D3(BJ)_dispersion's_part_of_PBE0's_value_kJ_per_mol": -7.8}, "saddle_in_PBE0-D3(BJ)": {"imaginary_wavenumber_cm⁻¹": 991, "breaking": [{"bond": "F–H", "length_Å": 1.246, "order": 0.29}, {"bond": "Pt–C", "length_Å": 2.341, "order": 0.24}], "forming": [{"bond": "C–H", "length_Å": 1.32, "order": 0.52}, {"bond": "Pt–F", "length_Å": 2.383, "order": 0.1}], "moving_hydrogen's_intrinsic_charge_e": 0.3, "centre's_intrinsic_charge_e": 0.95, "atoms_Å": "Pt 0.000 0.000 0.000; C 1.455 0.185 -1.417; H 1.859 1.199 -1.415; H 2.276 -0.522 -1.279; H 0.967 -0.004 -2.374; C -0.770 2.103 -0.684; H -0.039 2.368 0.089; H -1.733 2.504 -0.365; H -0.436 2.595 -1.598; C -0.394 -0.160 3.103; C 1.100 -0.138 2.766; C 1.412 -0.621 1.376; C 0.828 -1.758 0.746; C -0.177 -2.677 1.415; C -1.627 -2.254 1.153; C -1.830 -0.767 1.086; C -1.263 0.166 1.916; H -0.592 0.566 3.893; H -0.683 -1.131 3.506; H 1.470 0.887 2.846; H 1.666 -0.724 3.501; H 2.402 -0.336 1.031; H 1.421 -2.223 -0.035; H 0.029 -2.731 2.485; H -0.036 -3.689 1.033; H -2.296 -2.689 1.905; H -1.943 -2.658 0.190; H -2.612 -0.435 0.411; H -1.641 1.181 1.854; F -1.592 -0.071 -1.772; H -1.187 0.986 -1.250"}}, "rates": {"method": "Transition-state theory for this one path, with no tunnelling or recrossing, for a free precursor molecule in 100 Pa of the co-reactant. It's capped where the step or its reverse would outrun the collisions of hard spheres 5 Å across. Where the two bind by over about 90 kJ/mol, most of the precursor can be held as their complex, and reacts more slowly than this. It's the forward rate alone, in the high-pressure limit, so a small molecule at a reactor's pressure can be far slower, and a surface far faster. The rates aren't checked against measurements, and an error of 10 kJ/mol changes one 8-fold at 300 °C. The methods share their entropies, whose error can be tenfold too, and isn't in the spread.", "200 °C": {"log10_of_the_rate_per_s": {"ωB97M-V": -6.5, "PBE0-D3(BJ)": -6.0, "r²SCAN-D4": -4.4, "ωB97M(2)": -6.7, "CCSD(T)": -7.8}, "spread_across_methods_in_powers_of_ten": 3.5, "in_ωB97M-V": {"set_by": "the saddle", "ΔH_kJ_per_mol": 80, "log10_of_the_prefactor_of_exp(−ΔH/RT)_per_s": 2.3}}, "300 °C": {"log10_of_the_rate_per_s": {"ωB97M-V": -4.9, "PBE0-D3(BJ)": -4.5, "r²SCAN-D4": -3.2, "ωB97M(2)": -5.1, "CCSD(T)": -6.0}, "spread_across_methods_in_powers_of_ten": 2.9, "in_ωB97M-V": {"set_by": "the saddle", "ΔH_kJ_per_mol": 80, "log10_of_the_prefactor_of_exp(−ΔH/RT)_per_s": 2.4}}, "400 °C": {"log10_of_the_rate_per_s": {"ωB97M-V": -3.7, "PBE0-D3(BJ)": -3.4, "r²SCAN-D4": -2.3, "ωB97M(2)": -3.9, "CCSD(T)": -4.7}, "spread_across_methods_in_powers_of_ten": 2.4, "in_ωB97M-V": {"set_by": "the saddle", "ΔH_kJ_per_mol": 80, "log10_of_the_prefactor_of_exp(−ΔH/RT)_per_s": 2.5}}}, "species": [{"species": "PtMe2(cod)", "name": "(1,5-cyclooctadiene)dimethylplatinum", "formula": "C10H18Pt", "spin": "singlet", "spins_tried": ["singlet", "triplet"], "starts_relaxed": {"by the learned potential": 46, "by DFT, until clearly higher": 3}, "in_PBE0-D3(BJ)": {"bonds_to_the_centre": [{"ligand": "Me", "count": 2, "distances_Å": {"Pt–C": 2.052}, "bond_order": 0.7, "relaxed_force_constant_N_per_m": 246, "ligand's_intrinsic_charge_e": -0.34}, {"ligand": "cod", "count": 1, "binds": "by 4 of its 4 possible donor atoms", "distances_Å": {"Pt–C": [2.199, 2.2, 2.223, 2.224]}, "sum_of_those_bonds'_orders": 1.37, "ligand's_intrinsic_charge_e": -0.09}], "angles_degrees": {"C–Pt–C": [86], "C–Pt–cod": [137]}, "centre's_charge_e": {"intrinsic": 0.76, "Bader": 0.41}, "dipole_moment_D": 3.68, "highest_filled_level_eV": -6.27, "orbital_gap_eV": 5.4, "zero_point_energy_kJ_per_mol": 672.9, "entropy_at_298_K_J_per_mol_K": 458, "strongest_harmonic_infrared_bands_[cm⁻¹,km/mol]": [[3016, 110], [3027, 66], [3076, 68], [3089, 60], [3112, 85]], "atoms_Å": "Pt 0.000 0.000 0.000; C 1.460 0.282 -1.415; H 2.051 1.163 -1.147; H 2.141 -0.571 -1.490; H 1.032 0.471 -2.402; C -0.978 1.571 -0.885; H -0.290 2.379 -1.144; H -1.772 1.978 -0.252; H -1.433 1.224 -1.818; C -0.377 -0.507 3.037; C 1.112 -0.679 2.710; C 1.383 -1.113 1.297; C 0.659 -2.043 0.577; C -0.496 -2.848 1.123; C -1.861 -2.201 0.861; C -1.856 -0.701 0.952; C -1.177 0.057 1.886; H -0.471 0.168 3.890; H -0.812 -1.454 3.356; H 1.619 0.277 2.858; H 1.573 -1.380 3.416; H 2.366 -0.849 0.919; H 1.114 -2.422 -0.332; H -0.350 -3.019 2.190; H -0.484 -3.836 0.659; H -2.613 -2.618 1.543; H -2.189 -2.463 -0.147; H -2.644 -0.206 0.392; H -1.460 1.100 1.971"}}, {"species": "HF", "name": "hydrogen fluoride", "formula": "HF", "smiles": "F", "spin": "singlet"}, {"species": "PtMeF(cod)", "name": "(1,5-cyclooctadiene)fluoro(methyl)platinum", "formula": "C9H15FPt", "spin": "singlet", "spins_tried": ["singlet", "triplet"], "starts_relaxed": {"by the learned potential": 46, "by DFT, until clearly higher": 4}, "in_PBE0-D3(BJ)": {"bonds_to_the_centre": [{"ligand": "Me", "count": 1, "distances_Å": {"Pt–C": 2.032}, "bond_order": 0.75, "relaxed_force_constant_N_per_m": 261, "ligand's_intrinsic_charge_e": -0.27}, {"ligand": "F", "count": 1, "distances_Å": {"Pt–F": 1.953}, "bond_order": 0.4, "relaxed_force_constant_N_per_m": 311, "ligand's_intrinsic_charge_e": -0.66}, {"ligand": "cod", "count": 1, "binds": "by 4 of its 4 possible donor atoms", "distances_Å": {"Pt–C": [2.086, 2.096, 2.241, 2.272]}, "sum_of_those_bonds'_orders": 1.6, "ligand's_intrinsic_charge_e": -0.03}], "angles_degrees": {"C–Pt–F": [88], "C–Pt–cod": [140], "F–Pt–cod": [133]}, "centre's_charge_e": {"intrinsic": 0.96, "Bader": 0.67}, "dipole_moment_D": 5.66, "highest_filled_level_eV": -6.89, "orbital_gap_eV": 5.84, "zero_point_energy_kJ_per_mol": 584.4, "entropy_at_298_K_J_per_mol_K": 448, "strongest_harmonic_infrared_bands_[cm⁻¹,km/mol]": [[548, 84], [3032, 91], [3078, 51], [3114, 52], [3127, 25]], "atoms_Å": "Pt 0.000 0.000 0.000; C 0.831 0.182 1.845; H 1.909 0.360 1.836; H 0.335 1.007 2.363; H 0.614 -0.736 2.393; F -1.631 -0.603 0.888; C 0.734 2.179 -1.869; C -0.294 1.441 -2.737; C -1.066 0.401 -1.966; C -0.732 -0.929 -1.904; C 0.481 -1.564 -2.526; C 1.770 -0.752 -2.346; C 1.830 -0.014 -1.021; C 1.394 1.310 -0.832; H 1.494 2.653 -2.501; H 0.232 2.991 -1.338; H 0.191 0.974 -3.594; H -0.997 2.168 -3.146; H -2.054 0.678 -1.612; H -1.486 -1.610 -1.522; H 0.610 -2.542 -2.060; H 0.302 -1.756 -3.591; H 1.897 -0.040 -3.162; H 2.622 -1.431 -2.407; H 2.583 -0.375 -0.328; H 1.859 1.865 -0.023"}}, {"species": "CH4", "name": "methane", "formula": "CH4", "smiles": "C", "spin": "singlet"}], "run_times": ["search over shapes, conformers and spins, with the learned potential OrbMol-v2, 4 runs (2 to 29 atoms): 10 to 359 s each on 4 vCPUs (AMD EPYC).", "PBE0-D3(BJ) relaxations and vibrations, in the DFT code, 2 runs (26 to 29 atoms): 313 to 472 s each on 16 vCPUs (AMD EPYC).", "single points in four functionals, with PBE0's charges and bond orders, in the DFT code, 3 runs (26 to 31 atoms): 194 to 256 s each on 16 vCPUs (AMD EPYC).", "PBE0-D3(BJ) relaxations and vibrations, in the DFT code, 2 runs (2 to 5 atoms): 4 to 7 s each on 4 vCPUs (AMD EPYC).", "single points in four functionals, with PBE0's charges and bond orders, in the DFT code, 2 runs (2 to 5 atoms): 9 to 14 s each on 4 vCPUs (AMD EPYC).", "PBE0 single points without and with spin–orbit coupling, in the DFT code, 2 runs (26 to 29 atoms): 29 to 35 s each on 8 vCPUs (AMD EPYC).", "CCSD(T) in a triple-zeta basis, and MP2 in a quadruple-zeta one, in the DFT code, 3 runs (26 to 31 atoms): 52 to 96 s each on one H200.", "PBE0 single points without and with spin–orbit coupling, in the DFT code, 2 runs (2 to 5 atoms): 3 s each on 4 vCPUs (AMD EPYC).", "CCSD(T) in a triple-zeta basis, and MP2 in a quadruple-zeta one, in the DFT code, 2 runs (2 to 5 atoms): 3 to 5 s each on 4 vCPUs (AMD EPYC).", "search for the saddle point, with the learned potential OrbMol-v2 (31 atoms): 1,765 s on 4 vCPUs (AMD EPYC).", "PBE0-D3(BJ) saddle search and vibrations, in the DFT code (31 atoms): 1,141 s on 16 vCPUs (AMD EPYC).", "PBE0 single points without and with spin–orbit coupling, in the DFT code (31 atoms): 38 s on 16 vCPUs (AMD EPYC)."]}